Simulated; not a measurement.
{"formula": "Ba2MgSb2", "space_group": "Ibam", "property": "spin–orbit splittings at the band edges", "method": {"name": "r²SCAN with spin–orbit coupling", "program": "dft", "known_error": "In our tests on 11 semiconductors with no atom heavier than tellurium, r²SCAN's split-off energies were typically 5% under the measured ones (in Carrier and Wei, arXiv:cond-mat/0403409), while its gaps are usually too narrow, and its spin splittings have had only one test against measurement (Sakano et al., arXiv:1205.3005)."}, "notes": ["The bands, and so the gap, were made self-consistent with spin–orbit coupling, with no atom moved.", "The crystal has an inversion, which with time reversal keeps every level twofold, so no band's spins are split.", "Coordinates of k are in the reciprocal axes of the conventional cell.", "The remaining notes are on the crystal's structure and ground state.", "Without spin–orbit coupling, a narrow gap in r²SCAN+rVV10 of a compound of Sb, Te, Hg or Tl can be too wide as well as too narrow."], "values": {"r²SCAN_gap_without_the_coupling_eV": 0.94, "r²SCAN_gap_with_the_coupling_eV": 0.86, "valence_top_at": "near k = (0.16, 0.01, 0)", "conduction_bottom_at": "zone-boundary point k = (0, 1, 0)", "valence_spin_splitting_meV": 0, "valence_spin_splitting_coefficient_α_eV_Å": 0, "conduction_spin_splitting_meV": 0, "conduction_spin_splitting_coefficient_α_eV_Å": 0}, "structure": {"cell": {"a": 7.424, "b": 14.312, "c": 7.047}, "sites": [["Ba", "8j", 0.1887, 0.3589, 0], ["Mg", "4a", 0, 0, 0.25], ["Sb", "8j", 0.2141, 0.1128, 0]], "relaxed_in": "r²SCAN+rVV10", "starting_structure": "a guess, made by putting other elements into another crystal's structure, and relaxing or resizing it with learned potentials"}, "ground_state": {"method": "r²SCAN+rVV10", "program": "dft", "energy_above_hull_meV_per_atom": 0, "magnetic_order": "none"}, "notes_on_the_results": {"notes": ["Without the coupling, the valence edge at the zone-boundary point k = (0, 1, 0) has three levels within 292 meV. With it, the second pair of levels there lies 66 meV lower than the first, and the third 437 meV lower. The closest fit to one threefold level has a split-off energy of 356 meV. That doesn't count as a value, since the fit misses one of the levels by 64 meV.", "Without the coupling, the conduction edge isn't a threefold level that lies clear of the other bands, so it gets no split-off energy."]}, "run_times": {"this_property": ["r²SCAN single point, 2 runs (10 atoms): 11 s (32 k-points) and 14 s (120 k-points) on 4 vCPUs (AMD EPYC).", "r²SCAN single point with band energies (10 atoms, 72 k-points, bands at 80 k-points): 14 s on 16 vCPUs (AMD EPYC).", "r²SCAN single point with band energies (10 atoms, 72 k-points, bands at 18 k-points): 15 s on 4 vCPUs (AMD EPYC).", "r²SCAN+SOC single point with band energies (10 atoms, 48 k-points, with a search for the band edges over many further k-points): 19 s on 16 vCPUs (AMD EPYC).", "Together these used 11 vCPU-minutes."]}}